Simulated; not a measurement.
{"material": "amorphous Hf₀.₆La₀.₄O₁.₅₄N₀.₁₇ on 4H-SiC", "family": "amorphous insulators on GaN and silicon carbide", "design": {"channel": "4H-SiC", "host": "Hf", "guest": "La", "share": 0.4, "nitrogen": 0.1}, "what": "one periodic stack of amorphous Hf₀.₆La₀.₄O₁.₅₄N₀.₁₇ and 4H-SiC(0001), with two interfaces", "formula": "Hf20La13C120H24N7O61Si120", "method": "Quenched from the melt with the learned potential PET-MAD, and partly relaxed in r²SCAN with the channel's inner planes held. The barriers use this stack's line-up, HSE06 edges for the channel, and dielectric-dependent PBE0 edges for the vibrating glass. The channel is two mirrored halves, whose backs are capped with hydrogen and face each other across a gap.", "check_against_measurements": {"summary": "Barriers for holes were compared with 18 photoemission values from three groups, mostly of simple oxides on GaN. A change of insulator within one group's values was 0.63 eV off, against 1.03 eV for predicting no change, but among the metal oxides alone it was hardly better than predicting no change. Barriers for electrons failed the same check (1.6 eV off, no better than no change), and oxynitrides, the interface's own dipole and the other properties are unchecked.", "properties": {"barrier for holes": {"bar": "missed, with an error in a change of 0.63 eV, where 0.5 was allowed and predicting no change gives 1.03", "least_change_taken_as_resolved": "0.65 eV"}}, "failed": {"barrier for electrons": "an error in a change of 1.63 eV, against a bar of 0.50 and 1.60 for predicting no change"}}, "known_limit": "Against 12 measured cases on GaN and SiC, ten of this method's conduction edges were within about 0.8 eV, as often high as low. MgO's was about 3 eV too low, and that of an oxide of Al and Ti 1.5 eV too high. So a change in the barrier for electrons between insulators was no better than predicting none.", "caveats": ["By our own rule, a cell is partly crystallised if its cations' strongest Bragg peak is over half a perfect crystal's. Glassy ones have 0.15 to 0.4 of it, and some lie between.", "The hybrid's gaps of these glasses can miss those of real films by about 2 eV either way. Silica's is 9.9 eV against a measured 8.9 (Afanas'ev and Stesmans, 2000), and MgO's barriers on GaN are 2.3 eV for holes and 0.1 for electrons, against a measured 1.2 and 2.8 (Supardan and colleagues, 2019)."], "against_photoemission": "This very pair wasn't compared. In the check's HfO₂ on 4H-SiC, the insulator's conduction edge over the channel's valence edge is 0.23 eV above one group's measured value, and the barrier for holes is 0.57 eV above one group's measured value. Nitrogen moves the valence edge, and this design may miss by another amount.", "quench_ps": 13.8, "partly_crystallised": false, "strongest_bragg_peak_of_the_cations": 0.294, "barriers_ev": {"electrons": 0.2, "holes": 1.504}, "r2scan_gap_at_one_k_point_ev": 2.281, "largest_force_left_ev_angstrom": 0.11, "structure_from_learned_potential": {"lattice_angstrom": [[9.228, 5.328, 0.0], [-9.228, 5.328, 0.0], [0.0, 0.0, 44.364]], "sites_fractional": [["Si", 0.0028, 0.5059, 0.6175], ["Si", 0.1708, 0.8364, 0.6178], ["Si", 0.0043, 0.0058, 0.619], ["Si", 0.1682, 0.339, 0.6168], ["Si", 0.3386, 0.6696, 0.6194], ["Si", 0.3359, 0.1694, 0.6162], ["Si", 0.5003, 0.4988, 0.6186], ["Si", 0.6722, 0.8375, 0.6199], ["Si", 0.5024, 0.0025, 0.6184], ["Si", 0.6685, 0.3358, 0.6158], ["Si", 0.8371, 0.6732, 0.6183], ["Si", 0.8363, 0.1684, 0.6184], ["C", 0.1714, 0.67, 0.6037], ["C", 0.3364, 0.0021, 0.6035], ["C", 0.1689, 0.1708, 0.6039], ["C", 0.3362, 0.5031, 0.6037], ["C", 0.5048, 0.8368, 0.605], ["C", 0.5021, 0.335, 0.6027], ["C", 0.6679, 0.6692, 0.6049], ["C", 0.8365, 0.0027, 0.6044], ["C", 0.6693, 0.1677, 0.6038], ["C", 0.8351, 0.5045, 0.6036], ["C", 0.0044, 0.839, 0.6041], ["C", 0.9999, 0.3361, 0.6036], ["Si", 0.1676, 0.6671, 0.5612], ["Si", 0.3338, 0.9999, 0.5609], ["Si", 0.1666, 0.1671, 0.561], ["Si", 0.3338, 0.5008, 0.5612], ["Si", 0.5009, 0.8338, 0.5617], ["Si", 0.5003, 0.3338, 0.5605], ["Si", 0.6667, 0.6673, 0.5617], ["Si", 0.8336, 0.0001, 0.5614], ["Si", 0.667, 0.1663, 0.561], ["Si", 0.8337, 0.5011, 0.5609], ["Si", 0.0006, 0.8344, 0.5613], ["Si", 0.9997, 0.3337, 0.561], ["C", 0.1667, 0.5, 0.5469], ["C", 0.3333, 0.8333, 0.5469], ["C", 0.1667, 1.0, 0.5469], ["C", 0.3333, 0.3333, 0.5469], ["C", 0.5, 0.6667, 0.5469], ["C", 0.5, 0.1667, 0.5469], ["C", 0.6667, 0.5, 0.5469], ["C", 0.8333, 0.8333, 0.5469], ["C", 0.6667, 1.0, 0.5469], ["C", 0.8333, 0.3333, 0.5469], ["C", 0.0, 0.6667, 0.5469], ["C", 0.0, 0.1667, 0.5469], ["Si", 0.1667, 0.5, 0.5042], ["Si", 0.3333, 0.8333, 0.5042], ["Si", 0.1667, 1.0, 0.5042], ["Si", 0.3333, 0.3333, 0.5042], ["Si", 0.5, 0.6667, 0.5042], ["Si", 0.5, 0.1667, 0.5042], ["Si", 0.6667, 0.5, 0.5042], ["Si", 0.8333, 0.8333, 0.5042], ["Si", 0.6667, 1.0, 0.5042], ["Si", 0.8333, 0.3333, 0.5042], ["Si", 0.0, 0.6667, 0.5042], ["Si", 0.0, 0.1667, 0.5042], ["C", 0.1667, 0.6667, 0.49], ["C", 0.3333, 0.0, 0.49], ["C", 0.1667, 0.1667, 0.49], ["C", 0.3333, 0.5, 0.49], ["C", 0.5, 0.8333, 0.49], ["C", 0.5, 0.3333, 0.49], ["C", 0.6667, 0.6667, 0.49], ["C", 0.8333, 0.0, 0.49], ["C", 0.6667, 0.1667, 0.49], ["C", 0.8333, 0.5, 0.49], ["C", 0.0, 0.8333, 0.49], ["C", 0.0, 0.3333, 0.49], ["Si", 0.1667, 0.6667, 0.4474], ["Si", 0.3333, 0.0, 0.4474], ["Si", 0.1667, 0.1667, 0.4474], ["Si", 0.3333, 0.5, 0.4474], ["Si", 0.5, 0.8333, 0.4474], ["Si", 0.5, 0.3333, 0.4474], ["Si", 0.6667, 0.6667, 0.4474], ["Si", 0.8333, 0.0, 0.4474], ["Si", 0.6667, 0.1667, 0.4474], ["Si", 0.8333, 0.5, 0.4474], ["Si", 0.0, 0.8333, 0.4474], ["Si", 0.0, 0.3333, 0.4474], ["C", 1.0, 0.5, 0.4334], ["C", 0.1667, 0.8333, 0.4334], ["C", 0.0, 0.0, 0.4334], ["C", 0.1667, 0.3333, 0.4334], ["C", 0.3333, 0.6667, 0.4334], ["C", 0.3333, 0.1667, 0.4334], ["C", 0.5, 0.5, 0.4334], ["C", 0.6667, 0.8333, 0.4334], ["C", 0.5, 1.0, 0.4334], ["C", 0.6667, 0.3333, 0.4334], ["C", 0.8333, 0.6667, 0.4334], ["C", 0.8333, 0.1667, 0.4334], ["Si", 1.0, 0.5, 0.3907], ["Si", 0.1667, 0.8333, 0.3907], ["Si", 0.0, 0.0, 0.3907], ["Si", 0.1667, 0.3333, 0.3907], ["Si", 0.3333, 0.6667, 0.3907], ["Si", 0.3333, 0.1667, 0.3907], ["Si", 0.5, 0.5, 0.3907], ["Si", 0.6667, 0.8333, 0.3907], ["Si", 0.5, 1.0, 0.3907], ["Si", 0.6667, 0.3333, 0.3907], ["Si", 0.8333, 0.6667, 0.3907], ["Si", 0.8333, 0.1667, 0.3907], ["C", 0.1667, 0.6667, 0.3765], ["C", 0.3333, 0.0, 0.3765], ["C", 0.1667, 0.1667, 0.3765], ["C", 0.3333, 0.5, 0.3765], ["C", 0.5, 0.8333, 0.3765], ["C", 0.5, 0.3333, 0.3765], ["C", 0.6667, 0.6667, 0.3765], ["C", 0.8333, 0.0, 0.3765], ["C", 0.6667, 0.1667, 0.3765], ["C", 0.8333, 0.5, 0.3765], ["C", 0.0, 0.8333, 0.3765], ["C", 0.0, 0.3333, 0.3765], ["H", 0.1667, 0.6667, 0.3524], ["H", 0.3333, 0.0, 0.3524], ["H", 0.1667, 0.1667, 0.3524], ["H", 0.3333, 0.5, 0.3524], ["H", 0.5, 0.8333, 0.3524], ["H", 0.5, 0.3333, 0.3524], ["H", 0.6667, 0.6667, 0.3524], ["H", 0.8333, 0.0, 0.3524], ["H", 0.6667, 0.1667, 0.3524], ["H", 0.8333, 0.5, 0.3524], ["H", 0.0, 0.8333, 0.3524], ["H", 0.0, 0.3333, 0.3524], ["Si", 0.0001, 0.4992, 0.9987], ["Si", 0.1646, 0.8319, 0.9991], ["Si", 0.9967, 0.9982, 0.9989], ["Si", 0.1616, 0.3314, 0.9999], ["Si", 0.3318, 0.6638, 0.9996], ["Si", 0.3301, 0.1688, 0.0011], ["Si", 0.4986, 0.4978, 0.0001], ["Si", 0.6662, 0.8313, 0.999], ["Si", 0.4987, 0.9983, 0.9999], ["Si", 0.6645, 0.3301, 0.9995], ["Si", 0.8328, 0.6641, 0.9991], ["Si", 0.8283, 0.1625, 0.001], ["C", 0.1661, 0.6666, 0.0132], ["C", 0.3307, 0.9989, 0.0133], ["C", 0.1619, 0.1653, 0.0139], ["C", 0.3313, 0.4978, 0.0138], ["C", 0.4984, 0.8311, 0.0134], ["C", 0.4991, 0.3327, 0.0143], ["C", 0.6664, 0.6644, 0.0133], ["C", 0.8318, 0.997, 0.0141], ["C", 0.6626, 0.164, 0.0145], ["C", 0.8332, 0.4984, 0.0131], ["C", 0.9989, 0.8319, 0.0132], ["C", 0.997, 0.3327, 0.0139], ["Si", 0.1665, 0.6668, 0.0564], ["Si", 0.3328, 0.9995, 0.0565], ["Si", 0.1654, 0.1663, 0.0567], ["Si", 0.333, 0.4997, 0.0567], ["Si", 0.4999, 0.833, 0.0564], ["Si", 0.5001, 0.3334, 0.0568], ["Si", 0.6669, 0.6663, 0.0564], ["Si", 0.8332, 0.9992, 0.0566], ["Si", 0.6657, 0.1661, 0.0569], ["Si", 0.8335, 0.4998, 0.0563], ["Si", 0.9998, 0.833, 0.0564], ["Si", 0.9996, 0.3336, 0.0566], ["C", 0.1667, 0.5, 0.0708], ["C", 0.3333, 0.8333, 0.0708], ["C", 0.1667, 1.0, 0.0708], ["C", 0.3333, 0.3333, 0.0708], ["C", 0.5, 0.6667, 0.0708], ["C", 0.5, 0.1667, 0.0708], ["C", 0.6667, 0.5, 0.0708], ["C", 0.8333, 0.8333, 0.0708], ["C", 0.6667, 1.0, 0.0708], ["C", 0.8333, 0.3333, 0.0708], ["C", 0.0, 0.6667, 0.0708], ["C", 0.0, 0.1667, 0.0708], ["Si", 0.1667, 0.5, 0.1135], ["Si", 0.3333, 0.8333, 0.1135], ["Si", 0.1667, 1.0, 0.1135], ["Si", 0.3333, 0.3333, 0.1135], ["Si", 0.5, 0.6667, 0.1135], ["Si", 0.5, 0.1667, 0.1135], ["Si", 0.6667, 0.5, 0.1135], ["Si", 0.8333, 0.8333, 0.1135], ["Si", 0.6667, 1.0, 0.1135], ["Si", 0.8333, 0.3333, 0.1135], ["Si", 0.0, 0.6667, 0.1135], ["Si", 0.0, 0.1667, 0.1135], ["C", 0.1667, 0.6667, 0.1277], ["C", 0.3333, 0.0, 0.1277], ["C", 0.1667, 0.1667, 0.1277], ["C", 0.3333, 0.5, 0.1277], ["C", 0.5, 0.8333, 0.1277], ["C", 0.5, 0.3333, 0.1277], ["C", 0.6667, 0.6667, 0.1277], ["C", 0.8333, 0.0, 0.1277], ["C", 0.6667, 0.1667, 0.1277], ["C", 0.8333, 0.5, 0.1277], ["C", 0.0, 0.8333, 0.1277], ["C", 0.0, 0.3333, 0.1277], ["Si", 0.1667, 0.6667, 0.1703], ["Si", 0.3333, 0.0, 0.1703], ["Si", 0.1667, 0.1667, 0.1703], ["Si", 0.3333, 0.5, 0.1703], ["Si", 0.5, 0.8333, 0.1703], ["Si", 0.5, 0.3333, 0.1703], ["Si", 0.6667, 0.6667, 0.1703], ["Si", 0.8333, 0.0, 0.1703], ["Si", 0.6667, 0.1667, 0.1703], ["Si", 0.8333, 0.5, 0.1703], ["Si", 0.0, 0.8333, 0.1703], ["Si", 0.0, 0.3333, 0.1703], ["C", 1.0, 0.5, 0.1843], ["C", 0.1667, 0.8333, 0.1843], ["C", 0.0, 0.0, 0.1843], ["C", 0.1667, 0.3333, 0.1843], ["C", 0.3333, 0.6667, 0.1843], ["C", 0.3333, 0.1667, 0.1843], ["C", 0.5, 0.5, 0.1843], ["C", 0.6667, 0.8333, 0.1843], ["C", 0.5, 1.0, 0.1843], ["C", 0.6667, 0.3333, 0.1843], ["C", 0.8333, 0.6667, 0.1843], ["C", 0.8333, 0.1667, 0.1843], ["Si", 1.0, 0.5, 0.227], ["Si", 0.1667, 0.8333, 0.227], ["Si", 0.0, 0.0, 0.227], ["Si", 0.1667, 0.3333, 0.227], ["Si", 0.3333, 0.6667, 0.227], ["Si", 0.3333, 0.1667, 0.227], ["Si", 0.5, 0.5, 0.227], ["Si", 0.6667, 0.8333, 0.227], ["Si", 0.5, 1.0, 0.227], ["Si", 0.6667, 0.3333, 0.227], ["Si", 0.8333, 0.6667, 0.227], ["Si", 0.8333, 0.1667, 0.227], ["C", 0.1667, 0.6667, 0.2412], ["C", 0.3333, 0.0, 0.2412], ["C", 0.1667, 0.1667, 0.2412], ["C", 0.3333, 0.5, 0.2412], ["C", 0.5, 0.8333, 0.2412], ["C", 0.5, 0.3333, 0.2412], ["C", 0.6667, 0.6667, 0.2412], ["C", 0.8333, 0.0, 0.2412], ["C", 0.6667, 0.1667, 0.2412], ["C", 0.8333, 0.5, 0.2412], ["C", 0.0, 0.8333, 0.2412], ["C", 0.0, 0.3333, 0.2412], ["H", 0.1667, 0.6667, 0.2653], ["H", 0.3333, 0.0, 0.2653], ["H", 0.1667, 0.1667, 0.2653], ["H", 0.3333, 0.5, 0.2653], ["H", 0.5, 0.8333, 0.2653], ["H", 0.5, 0.3333, 0.2653], ["H", 0.6667, 0.6667, 0.2653], ["H", 0.8333, 0.0, 0.2653], ["H", 0.6667, 0.1667, 0.2653], ["H", 0.8333, 0.5, 0.2653], ["H", 0.0, 0.8333, 0.2653], ["H", 0.0, 0.3333, 0.2653], ["O", 0.2856, 0.4708, 0.7146], ["N", 0.1822, 0.9988, 0.7844], ["Hf", 0.8145, 0.2479, 0.7468], ["N", 0.3984, 0.0462, 0.8495], ["Hf", 0.1625, 0.6469, 0.9305], ["O", 0.7986, 0.4249, 0.7653], ["O", 0.8403, 0.6669, 0.9612], ["O", 0.6796, 0.1332, 0.835], ["O", 0.9921, 0.781, 0.7232], ["O", 0.3417, 0.1716, 0.6533], ["N", 0.1802, 0.7165, 0.8478], ["O", 0.9426, 0.4044, 0.8329], ["O", 0.577, 0.7785, 0.7869], ["O", 0.4329, 0.2718, 0.7144], ["Hf", 0.4953, 0.1832, 0.6822], ["N", 0.9995, 0.51, 0.6563], ["O", 0.8726, 0.9844, 0.7772], ["O", 0.7379, 0.3814, 0.8751], ["Hf", 0.8356, 0.3393, 0.6807], ["O", 0.798, 0.0858, 0.7191], ["Hf", 0.1726, 0.5088, 0.6819], ["O", 0.3547, 0.0028, 0.706], ["N", 0.6463, 0.0832, 0.7702], ["La", 0.5454, 0.6315, 0.6954], ["O", 0.0074, 0.0214, 0.6562], ["O", 0.4882, 0.994, 0.9623], ["Hf", 0.85, 0.986, 0.688], ["O", 0.2428, 0.2512, 0.8428], ["O", 0.4699, 0.2683, 0.7953], ["O", 0.316, 0.6056, 0.9084], ["La", 0.9332, 0.2438, 0.9243], ["Hf", 0.8167, 0.5948, 0.7423], ["O", 0.4926, 0.4928, 0.9626], ["O", 0.1582, 0.3339, 0.9626], ["La", 0.4406, 0.1057, 0.7527], ["O", 0.037, 0.0582, 0.718], ["Hf", 0.3588, 0.0439, 0.9382], ["O", 0.591, 0.5458, 0.8333], ["O", 0.9926, 0.9869, 0.9616], ["O", 0.8113, 0.7877, 0.9036], ["Hf", 0.6652, 0.9106, 0.7504], ["La", 0.901, 0.1727, 0.8165], ["O", 0.4935, 0.4832, 0.6547], ["La", 0.4946, 0.5243, 0.7858], ["Hf", 0.2278, 0.8851, 0.8744], ["O", 0.0359, 0.7121, 0.904], ["Hf", 0.1248, 0.1251, 0.8773], ["O", 0.1733, 0.8337, 0.6549], ["O", 0.1626, 0.9989, 0.908], ["O", 0.6647, 0.3234, 0.6533], ["O", 0.9873, 0.3119, 0.7732], ["La", 0.4636, 0.866, 0.8182], ["O", 0.9319, 0.0672, 0.8641], ["Hf", 0.6063, 0.1629, 0.8751], ["O", 0.6912, 0.0785, 0.9012], ["O", 0.4735, 0.4784, 0.9017], ["N", 0.4924, 0.8136, 0.7208], ["La", 0.7693, 0.7771, 0.8523], ["O", 0.1628, 0.3479, 0.6539], ["O", 0.4979, 0.0083, 0.656], ["O", 0.4856, 0.1888, 0.9089], ["O", 0.8959, 0.6432, 0.8375], ["O", 0.9154, 0.7319, 0.7794], ["O", 0.1776, 0.2929, 0.9038], ["O", 0.0387, 0.4736, 0.9019], ["O", 0.2202, 0.7515, 0.7857], ["Hf", 0.3749, 0.8372, 0.689], ["O", 0.6893, 0.8491, 0.6574], ["O", 0.176, 0.6774, 0.7058], ["O", 0.837, 0.1696, 0.6563], ["O", 0.3311, 0.8634, 0.9113], ["O", 0.016, 0.5093, 0.9613], ["La", 0.7193, 0.399, 0.8179], ["O", 0.8365, 0.5174, 0.7027], ["Hf", 0.0041, 0.9377, 0.7553], ["La", 0.5562, 0.8447, 0.9221], ["O", 0.1638, 0.8322, 0.9602], ["O", 0.1055, 0.9449, 0.8457], ["O", 0.3259, 0.1723, 0.9642], ["O", 0.664, 0.2311, 0.7112], ["O", 0.2989, 0.5228, 0.8023], ["Hf", 0.9876, 0.5493, 0.8648], ["O", 0.6619, 0.3305, 0.9631], ["O", 0.663, 0.8271, 0.9626], ["O", 0.3247, 0.6516, 0.9619], ["N", 0.3446, 0.6709, 0.6582], ["La", 0.6591, 0.4588, 0.9245], ["O", 0.621, 0.5586, 0.7416], ["O", 0.819, 0.1552, 0.9649], ["O", 0.7685, 0.8287, 0.7193], ["Hf", 0.0069, 0.6987, 0.6828], ["La", 0.3635, 0.5212, 0.8594], ["Hf", 0.3274, 0.4551, 0.934], ["O", 0.9861, 0.3723, 0.7116], ["Hf", 0.0845, 0.787, 0.8095], ["O", 0.5432, 0.773, 0.858], ["La", 0.1791, 0.5425, 0.76], ["Hf", 0.3028, 0.1263, 0.8204], ["O", 0.8529, 0.6891, 0.655], ["La", 0.2225, 0.2316, 0.6925], ["Hf", 0.9673, 0.8314, 0.9328]]}, "structure_after_r2scan": {"lattice_angstrom": [[9.228, 5.328, 0.0], [-9.228, 5.328, 0.0], [0.0, 0.0, 44.364]], "sites_fractional": [["Si", 0.0024, 0.5027, 0.6175], ["Si", 0.1697, 0.8337, 0.6179], ["Si", 0.0038, 0.0032, 0.6188], ["Si", 0.1683, 0.3356, 0.6166], ["Si", 0.3381, 0.6665, 0.6193], ["Si", 0.3356, 0.1671, 0.6163], ["Si", 0.5001, 0.4965, 0.6183], ["Si", 0.6709, 0.8342, 0.6198], ["Si", 0.5015, 0.9996, 0.6183], ["Si", 0.6674, 0.3329, 0.616], ["Si", 0.8364, 0.6706, 0.6184], ["Si", 0.8355, 0.1655, 0.6181], ["C", 0.1707, 0.6678, 0.6038], ["C", 0.3355, 0.9998, 0.6037], ["C", 0.1688, 0.1682, 0.6038], ["C", 0.3358, 0.5006, 0.6035], ["C", 0.5041, 0.8344, 0.605], ["C", 0.5018, 0.3327, 0.6028], ["C", 0.6677, 0.667, 0.6049], ["C", 0.8358, 0.9999, 0.6044], ["C", 0.6685, 0.1655, 0.6038], ["C", 0.8343, 0.502, 0.6039], ["C", 0.0035, 0.8364, 0.6041], ["C", 0.0, 0.3336, 0.6036], ["Si", 0.1676, 0.6667, 0.5613], ["Si", 0.3336, 0.9995, 0.561], ["Si", 0.1667, 0.1667, 0.561], ["Si", 0.3338, 0.5004, 0.5612], ["Si", 0.5008, 0.8333, 0.5617], ["Si", 0.5003, 0.3334, 0.5606], ["Si", 0.6667, 0.6669, 0.5617], ["Si", 0.8335, 0.9996, 0.5614], ["Si", 0.6668, 0.1659, 0.561], ["Si", 0.8335, 0.5006, 0.5611], ["Si", 0.0006, 0.834, 0.5614], ["Si", 0.9997, 0.3334, 0.561], ["C", 0.1667, 0.5, 0.5469], ["C", 0.3333, 0.8333, 0.5469], ["C", 0.1667, 1.0, 0.5469], ["C", 0.3333, 0.3333, 0.5469], ["C", 0.5, 0.6667, 0.5469], ["C", 0.5, 0.1667, 0.5469], ["C", 0.6667, 0.5, 0.5469], ["C", 0.8333, 0.8333, 0.5469], ["C", 0.6667, 1.0, 0.5469], ["C", 0.8333, 0.3333, 0.5469], ["C", 0.0, 0.6667, 0.5469], ["C", 0.0, 0.1667, 0.5469], ["Si", 0.1667, 0.5, 0.5042], ["Si", 0.3333, 0.8333, 0.5042], ["Si", 0.1667, 1.0, 0.5042], ["Si", 0.3333, 0.3333, 0.5042], ["Si", 0.5, 0.6667, 0.5042], ["Si", 0.5, 0.1667, 0.5042], ["Si", 0.6667, 0.5, 0.5042], ["Si", 0.8333, 0.8333, 0.5042], ["Si", 0.6667, 1.0, 0.5042], ["Si", 0.8333, 0.3333, 0.5042], ["Si", 0.0, 0.6667, 0.5042], ["Si", 0.0, 0.1667, 0.5042], ["C", 0.1667, 0.6667, 0.49], ["C", 0.3333, 0.0, 0.49], ["C", 0.1667, 0.1667, 0.49], ["C", 0.3333, 0.5, 0.49], ["C", 0.5, 0.8333, 0.49], ["C", 0.5, 0.3333, 0.49], ["C", 0.6667, 0.6667, 0.49], ["C", 0.8333, 0.0, 0.49], ["C", 0.6667, 0.1667, 0.49], ["C", 0.8333, 0.5, 0.49], ["C", 0.0, 0.8333, 0.49], ["C", 0.0, 0.3333, 0.49], ["Si", 0.1667, 0.6667, 0.4474], ["Si", 0.3333, 0.0, 0.4474], ["Si", 0.1667, 0.1667, 0.4474], ["Si", 0.3333, 0.5, 0.4474], ["Si", 0.5, 0.8333, 0.4474], ["Si", 0.5, 0.3333, 0.4474], ["Si", 0.6667, 0.6667, 0.4474], ["Si", 0.8333, 0.0, 0.4474], ["Si", 0.6667, 0.1667, 0.4474], ["Si", 0.8333, 0.5, 0.4474], ["Si", 0.0, 0.8333, 0.4474], ["Si", 0.0, 0.3333, 0.4474], ["C", 1.0, 0.5, 0.4334], ["C", 0.1667, 0.8333, 0.4334], ["C", 0.0, 0.0, 0.4334], ["C", 0.1667, 0.3333, 0.4334], ["C", 0.3333, 0.6667, 0.4334], ["C", 0.3333, 0.1667, 0.4334], ["C", 0.5, 0.5, 0.4334], ["C", 0.6667, 0.8333, 0.4334], ["C", 0.5, 1.0, 0.4334], ["C", 0.6667, 0.3333, 0.4334], ["C", 0.8333, 0.6667, 0.4334], ["C", 0.8333, 0.1667, 0.4334], ["Si", 1.0, 0.5, 0.3907], ["Si", 0.1667, 0.8333, 0.3907], ["Si", 0.0, 0.0, 0.3907], ["Si", 0.1667, 0.3333, 0.3907], ["Si", 0.3333, 0.6667, 0.3907], ["Si", 0.3333, 0.1667, 0.3907], ["Si", 0.5, 0.5, 0.3907], ["Si", 0.6667, 0.8333, 0.3907], ["Si", 0.5, 1.0, 0.3907], ["Si", 0.6667, 0.3333, 0.3907], ["Si", 0.8333, 0.6667, 0.3907], ["Si", 0.8333, 0.1667, 0.3907], ["C", 0.1667, 0.6667, 0.3765], ["C", 0.3333, 0.0, 0.3765], ["C", 0.1667, 0.1667, 0.3765], ["C", 0.3333, 0.5, 0.3765], ["C", 0.5, 0.8333, 0.3765], ["C", 0.5, 0.3333, 0.3765], ["C", 0.6667, 0.6667, 0.3765], ["C", 0.8333, 0.0, 0.3765], ["C", 0.6667, 0.1667, 0.3765], ["C", 0.8333, 0.5, 0.3765], ["C", 0.0, 0.8333, 0.3765], ["C", 0.0, 0.3333, 0.3765], ["H", 0.1667, 0.6667, 0.3524], ["H", 0.3333, 0.0, 0.3524], ["H", 0.1667, 0.1667, 0.3524], ["H", 0.3333, 0.5, 0.3524], ["H", 0.5, 0.8333, 0.3524], ["H", 0.5, 0.3333, 0.3524], ["H", 0.6667, 0.6667, 0.3524], ["H", 0.8333, 0.0, 0.3524], ["H", 0.6667, 0.1667, 0.3524], ["H", 0.8333, 0.5, 0.3524], ["H", 0.0, 0.8333, 0.3524], ["H", 0.0, 0.3333, 0.3524], ["Si", 0.9988, 0.4994, 0.9999], ["Si", 0.1625, 0.8314, 0.9996], ["Si", 0.9947, 0.9963, 0.9981], ["Si", 0.1604, 0.3323, 0.9999], ["Si", 0.3313, 0.6686, 0.0], ["Si", 0.3301, 0.17, 0.9998], ["Si", 0.4979, 0.4989, 0.9996], ["Si", 0.6659, 0.8327, 0.9995], ["Si", 0.4993, 0.9988, 0.0002], ["Si", 0.6641, 0.3305, 0.9997], ["Si", 0.8307, 0.6622, 0.9999], ["Si", 0.8293, 0.1649, 0.001], ["C", 0.1646, 0.6673, 0.0142], ["C", 0.3303, 0.0004, 0.0129], ["C", 0.1616, 0.1649, 0.0131], ["C", 0.3307, 0.4996, 0.0133], ["C", 0.4991, 0.8328, 0.0141], ["C", 0.4977, 0.3329, 0.014], ["C", 0.6651, 0.6647, 0.0134], ["C", 0.8322, 0.9986, 0.0139], ["C", 0.6631, 0.1648, 0.0145], ["C", 0.8315, 0.4976, 0.0139], ["C", 0.9969, 0.8316, 0.0134], ["C", 0.997, 0.3331, 0.0144], ["Si", 0.1662, 0.6669, 0.0567], ["Si", 0.3327, 0.0001, 0.0563], ["Si", 0.1653, 0.166, 0.0563], ["Si", 0.3329, 0.4999, 0.0564], ["Si", 0.5001, 0.8334, 0.0566], ["Si", 0.4996, 0.3332, 0.0565], ["Si", 0.6663, 0.6661, 0.0564], ["Si", 0.8334, 0.9995, 0.0564], ["Si", 0.6658, 0.1662, 0.0568], ["Si", 0.8331, 0.4994, 0.0565], ["Si", 0.9994, 0.833, 0.0564], ["Si", 0.9996, 0.3335, 0.0568], ["C", 0.1667, 0.5, 0.0708], ["C", 0.3333, 0.8333, 0.0708], ["C", 0.1667, 1.0, 0.0708], ["C", 0.3333, 0.3333, 0.0708], ["C", 0.5, 0.6667, 0.0708], ["C", 0.5, 0.1667, 0.0708], ["C", 0.6667, 0.5, 0.0708], ["C", 0.8333, 0.8333, 0.0708], ["C", 0.6667, 1.0, 0.0708], ["C", 0.8333, 0.3333, 0.0708], ["C", 0.0, 0.6667, 0.0708], ["C", 0.0, 0.1667, 0.0708], ["Si", 0.1667, 0.5, 0.1135], ["Si", 0.3333, 0.8333, 0.1135], ["Si", 0.1667, 1.0, 0.1135], ["Si", 0.3333, 0.3333, 0.1135], ["Si", 0.5, 0.6667, 0.1135], ["Si", 0.5, 0.1667, 0.1135], ["Si", 0.6667, 0.5, 0.1135], ["Si", 0.8333, 0.8333, 0.1135], ["Si", 0.6667, 1.0, 0.1135], ["Si", 0.8333, 0.3333, 0.1135], ["Si", 0.0, 0.6667, 0.1135], ["Si", 0.0, 0.1667, 0.1135], ["C", 0.1667, 0.6667, 0.1277], ["C", 0.3333, 0.0, 0.1277], ["C", 0.1667, 0.1667, 0.1277], ["C", 0.3333, 0.5, 0.1277], ["C", 0.5, 0.8333, 0.1277], ["C", 0.5, 0.3333, 0.1277], ["C", 0.6667, 0.6667, 0.1277], ["C", 0.8333, 0.0, 0.1277], ["C", 0.6667, 0.1667, 0.1277], ["C", 0.8333, 0.5, 0.1277], ["C", 0.0, 0.8333, 0.1277], ["C", 0.0, 0.3333, 0.1277], ["Si", 0.1667, 0.6667, 0.1703], ["Si", 0.3333, 0.0, 0.1703], ["Si", 0.1667, 0.1667, 0.1703], ["Si", 0.3333, 0.5, 0.1703], ["Si", 0.5, 0.8333, 0.1703], ["Si", 0.5, 0.3333, 0.1703], ["Si", 0.6667, 0.6667, 0.1703], ["Si", 0.8333, 0.0, 0.1703], ["Si", 0.6667, 0.1667, 0.1703], ["Si", 0.8333, 0.5, 0.1703], ["Si", 0.0, 0.8333, 0.1703], ["Si", 0.0, 0.3333, 0.1703], ["C", 1.0, 0.5, 0.1843], ["C", 0.1667, 0.8333, 0.1843], ["C", 0.0, 0.0, 0.1843], ["C", 0.1667, 0.3333, 0.1843], ["C", 0.3333, 0.6667, 0.1843], ["C", 0.3333, 0.1667, 0.1843], ["C", 0.5, 0.5, 0.1843], ["C", 0.6667, 0.8333, 0.1843], ["C", 0.5, 1.0, 0.1843], ["C", 0.6667, 0.3333, 0.1843], ["C", 0.8333, 0.6667, 0.1843], ["C", 0.8333, 0.1667, 0.1843], ["Si", 1.0, 0.5, 0.227], ["Si", 0.1667, 0.8333, 0.227], ["Si", 0.0, 0.0, 0.227], ["Si", 0.1667, 0.3333, 0.227], ["Si", 0.3333, 0.6667, 0.227], ["Si", 0.3333, 0.1667, 0.227], ["Si", 0.5, 0.5, 0.227], ["Si", 0.6667, 0.8333, 0.227], ["Si", 0.5, 1.0, 0.227], ["Si", 0.6667, 0.3333, 0.227], ["Si", 0.8333, 0.6667, 0.227], ["Si", 0.8333, 0.1667, 0.227], ["C", 0.1667, 0.6667, 0.2412], ["C", 0.3333, 0.0, 0.2412], ["C", 0.1667, 0.1667, 0.2412], ["C", 0.3333, 0.5, 0.2412], ["C", 0.5, 0.8333, 0.2412], ["C", 0.5, 0.3333, 0.2412], ["C", 0.6667, 0.6667, 0.2412], ["C", 0.8333, 0.0, 0.2412], ["C", 0.6667, 0.1667, 0.2412], ["C", 0.8333, 0.5, 0.2412], ["C", 0.0, 0.8333, 0.2412], ["C", 0.0, 0.3333, 0.2412], ["H", 0.1667, 0.6667, 0.2653], ["H", 0.3333, 0.0, 0.2653], ["H", 0.1667, 0.1667, 0.2653], ["H", 0.3333, 0.5, 0.2653], ["H", 0.5, 0.8333, 0.2653], ["H", 0.5, 0.3333, 0.2653], ["H", 0.6667, 0.6667, 0.2653], ["H", 0.8333, 0.0, 0.2653], ["H", 0.6667, 0.1667, 0.2653], ["H", 0.8333, 0.5, 0.2653], ["H", 0.0, 0.8333, 0.2653], ["H", 0.0, 0.3333, 0.2653], ["O", 0.2825, 0.4598, 0.7145], ["N", 0.184, 0.9741, 0.7847], ["Hf", 0.8182, 0.2332, 0.7458], ["N", 0.3935, 0.013, 0.8495], ["Hf", 0.1592, 0.6134, 0.9315], ["O", 0.8066, 0.4123, 0.7652], ["O", 0.837, 0.6585, 0.9624], ["O", 0.6831, 0.1435, 0.8347], ["O", 0.9908, 0.7637, 0.7242], ["O", 0.3421, 0.168, 0.6534], ["N", 0.1737, 0.6882, 0.8489], ["O", 0.95, 0.3809, 0.8339], ["O", 0.5829, 0.7581, 0.7874], ["O", 0.4283, 0.2587, 0.7144], ["Hf", 0.4938, 0.1752, 0.6821], ["N", 0.9997, 0.5042, 0.6566], ["O", 0.8748, 0.968, 0.7766], ["O", 0.7411, 0.3601, 0.8776], ["Hf", 0.8336, 0.3315, 0.6802], ["O", 0.8002, 0.0717, 0.7186], ["Hf", 0.1735, 0.5016, 0.6811], ["O", 0.3532, 0.9926, 0.706], ["N", 0.6572, 0.0718, 0.7707], ["La", 0.5441, 0.6186, 0.6956], ["O", 0.0078, 0.017, 0.6561], ["O", 0.4889, 0.9938, 0.9629], ["Hf", 0.8483, 0.9701, 0.6879], ["O", 0.2332, 0.2192, 0.8413], ["O", 0.4688, 0.2448, 0.7951], ["O", 0.3122, 0.5539, 0.9139], ["La", 0.9226, 0.1992, 0.9225], ["Hf", 0.8147, 0.5782, 0.7425], ["O", 0.4916, 0.4905, 0.9621], ["O", 0.1552, 0.3318, 0.9625], ["La", 0.4462, 0.0847, 0.7523], ["O", 0.0369, 0.0398, 0.7183], ["Hf", 0.3509, 0.0247, 0.9387], ["O", 0.582, 0.5127, 0.8321], ["O", 0.9886, 0.9792, 0.9606], ["O", 0.8062, 0.7513, 0.9039], ["Hf", 0.6674, 0.8954, 0.7512], ["La", 0.8839, 0.1451, 0.8152], ["O", 0.4943, 0.4803, 0.6545], ["La", 0.4856, 0.499, 0.7855], ["Hf", 0.2253, 0.8576, 0.8754], ["O", 0.03, 0.6804, 0.9065], ["Hf", 0.108, 0.0835, 0.874], ["O", 0.1701, 0.8284, 0.6551], ["O", 0.1543, 0.9722, 0.9069], ["O", 0.6635, 0.3185, 0.6536], ["O", 0.9911, 0.2931, 0.7724], ["La", 0.4225, 0.7918, 0.8177], ["O", 0.9147, 0.0301, 0.8623], ["Hf", 0.5998, 0.1377, 0.8756], ["O", 0.6789, 0.0433, 0.9003], ["O", 0.4701, 0.4311, 0.9002], ["N", 0.4903, 0.8058, 0.7223], ["La", 0.7511, 0.7411, 0.8526], ["O", 0.1634, 0.3415, 0.6539], ["O", 0.4961, 0.002, 0.6561], ["O", 0.4761, 0.16, 0.9082], ["O", 0.8901, 0.6147, 0.8384], ["O", 0.909, 0.7146, 0.7803], ["O", 0.1628, 0.2454, 0.9026], ["O", 0.0371, 0.4385, 0.9024], ["O", 0.2022, 0.7179, 0.7859], ["Hf", 0.3767, 0.8295, 0.6893], ["O", 0.6854, 0.841, 0.6574], ["O", 0.1769, 0.6689, 0.7057], ["O", 0.8354, 0.1658, 0.6559], ["O", 0.3239, 0.8353, 0.9128], ["O", 0.0128, 0.5084, 0.9629], ["La", 0.7182, 0.374, 0.8177], ["O", 0.8323, 0.5069, 0.7023], ["Hf", 0.0073, 0.9196, 0.7556], ["La", 0.5367, 0.8057, 0.9237], ["O", 0.159, 0.8338, 0.9612], ["O", 0.1025, 0.9159, 0.8457], ["O", 0.3265, 0.1753, 0.9619], ["O", 0.6637, 0.2184, 0.7112], ["O", 0.3099, 0.532, 0.8052], ["Hf", 0.9803, 0.5164, 0.8663], ["O", 0.661, 0.329, 0.9633], ["O", 0.6667, 0.8305, 0.9631], ["O", 0.3258, 0.6767, 0.9632], ["N", 0.3439, 0.6647, 0.6582], ["La", 0.6753, 0.4553, 0.9237], ["O", 0.6189, 0.5429, 0.7424], ["O", 0.8252, 0.1648, 0.9649], ["O", 0.7645, 0.8118, 0.7186], ["Hf", 0.0058, 0.6894, 0.6825], ["La", 0.3502, 0.4799, 0.8615], ["Hf", 0.3218, 0.3873, 0.9333], ["O", 0.9855, 0.3647, 0.7115], ["Hf", 0.0728, 0.7589, 0.8107], ["O", 0.5239, 0.7279, 0.8604], ["La", 0.1687, 0.5217, 0.758], ["Hf", 0.3052, 0.1001, 0.8201], ["O", 0.8526, 0.6845, 0.6553], ["La", 0.2173, 0.2185, 0.6926], ["Hf", 0.9687, 0.8143, 0.9336]]}, "definitions": "The barrier for holes is the channel's valence edge less the insulator's, and that for electrons is the insulator's conduction edge less the channel's. By our own rule, the glass's valence edge passes over one filled level for every 20 anions, which in oxides usually puts it 0.2 to 0.7 eV under the highest, and with nitrogen can put it further. Its conduction edge passes over up to as many empty levels that are spread over fewer than ten atoms.", "run_times": ["r²SCAN and HSE06 on the channel's crystal (8 atoms): 8 s on 16 vCPUs (Intel Xeon).", "melt, quench and vibrations of the glass with PET-MAD, 6 runs (95 atoms): 2,082 to 2,188 s each on 4 vCPUs (AMD EPYC).", "r²SCAN relaxation of the glass in the DFT code, 6 runs (95 atoms): 188 to 1,425 s each on 16 vCPUs (AMD EPYC, Intel Xeon).", "levels of the glass in the DFT code, once with HSE06 and twice with dielectric-dependent PBE0, 6 runs (95 atoms): 432 to 1,003 s each on 16 vCPUs (AMD EPYC, Intel Xeon).", "melt and quench of the insulator on the channel with PET-MAD, 10 runs (269 atoms): 1,125 to 1,647 s each on 16 vCPUs (AMD EPYC).", "r²SCAN relaxation of the stack in the DFT code, 10 runs (365 atoms): 278 to 501 s each on 16 vCPUs (Intel Xeon)."]}